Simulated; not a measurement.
{"subject": "InP with Y on 6.25% of the In sites (1.2×10²¹ cm⁻³)", "series": ["Dopants on 6.25% of the In sites of InP (1.2×10²¹ cm⁻³)", "Y on In in InP"], "host": {"name": "InP", "space_group": "F-43m", "conventional_vectors_ang": {"a": [5.886, 0.0, 0.0], "b": [0.0, 5.886, 0.0], "c": [0.0, 0.0, 5.886]}, "about": "Its lattice was relaxed beforehand in our DFT code, with r²SCAN+rVV10.", "conduction_edge_at": "Γ", "valence_edge_at": "Γ"}, "cell": {"about": "One neutral dopant in a periodic cell with the undoped lattice, so the dopants form an ordered array, all of them substitutional, with no pairs, clusters or compensating defects. It doesn't show whether so much can be dissolved, or how much of it would be active in a real sample. In particular, one neutral dopant can't form a negative DX centre by taking another's electron.", "formula": "In15P16Y", "nearest_dopants_apart_ang": 10.2, "vectors_ang": [[-5.886, 5.886, 5.886], [5.886, -5.886, 5.886], [5.886, 5.886, -5.886]]}, "structure": {"method": "r²SCAN in VASP 6.6.1 (our patched build), on a k-mesh of 3×3×3, through Γ, with our own optimiser. PBEsol first relaxed 6 starts with no symmetry in a cell of 64 atoms: the dopant on its site, with its neighbours moved out or in, with a bond broken in either of two ways, and shaken. r²SCAN then relaxed the lowest few there, each with the symmetry that it nearly had, and the best once more with no symmetry and a bond stretched. The lowest, and up to three others that might be lower at this concentration, were then relaxed in this cell. A form with less symmetry is taken only if it's lower by about 0.03 eV. In r²SCAN, a dopant whose valence differs from the replaced atom's began with a moment, and unless one is given lost it, or was lower without it. A hybrid's own relaxation, which wasn't run, might trap a carrier that this leaves free.", "site": "In site, beside 4 P", "point_group": "-43m", "keeps_the_site's_symmetry": true, "dopant's_move_ang": 0.0, "bonds_ang": ["P 2.673", "P 2.673", "P 2.673", "P 2.673"], "the_replaced_atom's_bonds_ang": ["P 2.549", "P 2.549", "P 2.549", "P 2.549"], "atoms_near_the_dopant_ang": ["Y 0.000 0.000 0.000", "P 1.543 -1.543 -1.543", "P -1.543 1.543 -1.543", "P -1.543 -1.543 1.543", "P 1.543 1.543 1.543", "In -0.009 -2.969 2.969", "In -0.009 2.969 -2.969", "In -2.969 -0.009 2.969", "In 2.969 2.969 0.008", "In 2.969 0.008 2.969", "In -2.969 2.969 -0.009", "In 0.009 2.969 2.969", "In 0.008 -2.969 -2.969", "In 2.969 -0.009 -2.969", "In 2.969 -2.969 -0.009", "In -2.969 0.008 -2.969", "In -2.969 -2.969 0.008"]}, "lattice_strain": {"method": "r²SCAN in VASP 6.6.1 (our patched build): the doped cell's stress, less the undoped cell's and corrected for the plane waves' cutoff and the forces left on its atoms, over the host's stiffness. This is the strain that would free the cell, to first order, averaged over the dopant's orientations. It includes the free carriers' own effect. The bands below are at the undoped lattice, and the gap's further change is the undoped host's under this strain, in r²SCAN.", "known_error": "Against measured lattices, for 17 dopants in Si, Ge, diamond, GaAs, GaSb and two oxides, the median error in the strain over the dopants' density was 0.25 Å³, or 9%, with every sign right, which passed our check. In those oxides, Nb's in SrTiO₃ was 1% too large, and Sn's in In₂O₃ 37% too small. It has no layered host.", "mean_linear_strain_percent": 0.448, "linear_strain_over_the_dopants'_density_ang3": 3.65, "gap's_further_change_eV": -0.078}, "bands": {"method": "Each method is a self-consistent run in VASP 6.6.1 (our patched build) on the structure above, with a Gaussian smearing of 0.08 eV and no spin–orbit coupling. Our own script unfolds its orbitals by projecting them on the host's Bloch states. A doped cell's band edge is where most of the weight of the host's edge state has gone, so the dopant's own states may lie in the gap beyond it. Where the dopant splits degenerate states, an edge or valley is the mean of those that fold onto one k-point of the cell. Changes are from the same cell with no dopant, and an edge's own shift is against the mean potential at the cores of the host's atoms beyond the dopant's neighbours. A share on an atom is that of the weight within all the atoms' spheres. Carriers count as free where over half of their orbital (or 35%, if that gives a whole number of them) lies on the host's few states nearest the edge, or nearly all on its nearest dozen, and the edge itself holds some. Two filled orbitals that share one such state evenly count as one. The plane waves reach 330 eV, with the PAW files In_d_GW, P_GW and Y_sv. The array folds host states near the conduction edge onto each other, and the dopant's self-consistent potential mixes them. The scattering potential is the root-mean-square matrix element between those that first become nearly level, about 0.81 eV from the edge and 1.07 Å⁻¹ apart, times the cell's volume. Where a second band is nearly level at the same wavevector, the mean includes the element with it too, which may be zero by symmetry. In the Born approximation the rate of scattering between them goes as its square. It isn't a mobility, and says nothing of scattering between other states. It's left out where the dopant mixes them strongly with further levels. Levels are from the doped cell's valence edge, and their ranges are over the k-points that were run. The dopant's own are the states with over a quarter of their weight on it, within the energies that were looked at.", "known_error": "For 11 isovalent dopants in tetrahedral hosts and In₂O₃, HSE06's change of gap, with the lattice free, always had the measured sign, and a median error of 0.02 eV, or 18% (15 to 34% in the meta-GGAs). It missed our check on the differences between one host's dopants. In our tests on F in ZnO and Al in Si, a cutoff of 620 eV with finer grids moved the meta-GGAs' change of gap, Fermi level and mass by at most 1%. For Al in 54 atoms of Si, a finer k-mesh moved HSE06's by 3%, 1% and under 1%. The array's shape matters. For 147 dopants in two shapes of cell, scaled to one concentration, r²SCAN's change of gap differed by a median of 0.012 eV (28% of it), and for one in ten by over 0.04 eV, or more than its own size. ", "HSE06, a screened hybrid": {"k_mesh": "2×2×2, shifted off Γ", "spin": "It was run without spin.", "outcome": "It gives no free carriers.", "undoped_gap_eV": 1.389, "gap_change_eV": 0.265, "conduction_edge": {"shift_eV": 0.138, "weight_kept_percent": 92, "on_the_dopant_percent": 0.7}, "valence_edge": {"shift_eV": -0.127, "weight_kept_percent": 94, "on_the_dopant_percent": 3.7}, "gap_between_the_cell's_filled_and_empty_bands_at_the_k_points_run_eV": 1.655, "conduction_band_at_the_level_that_one_electron_for_each_dopant_would_reach": {"slope_over_the_undoped_band's": 0.96, "at_each_pair_of_k_points": [1.24, 0.92, 0.91, 0.93], "with_only_the_seven_nearest_put_down_to_the_array": 0.91, "with_the_array's_own_slowing": 0.85, "weight_kept_percent": 79, "mostly_in_its_shell": "d", "on_the_replaced_atom_when_undoped_percent": 3.5}, "scattering_potential_for_electrons_eV_ang3": 81.0, "dopant's_own_levels": [{"shell": "d", "lies": "in the conduction band", "filled_percent": 0, "on_the_dopant_percent": 52}, {"shell": "d", "lies": "in the conduction band", "filled_percent": 0, "on_the_dopant_percent": 34}], "energies_looked_at_eV": [-1.0, 5.2]}, "r²SCAN, a meta-GGA": {"k_mesh": "6×6×6, shifted off Γ", "spin": "It was run without spin.", "outcome": "It gives no free carriers.", "gap_change_eV": 0.261, "conduction_edge": {"shift_eV": 0.138, "weight_kept_percent": 91, "on_the_dopant_percent": 0.7}, "valence_edge": {"shift_eV": -0.123, "weight_kept_percent": 94, "on_the_dopant_percent": 4.1}, "gap_between_the_cell's_filled_and_empty_bands_at_the_k_points_run_eV": 1.337, "conduction_band_at_the_level_that_one_electron_for_each_dopant_would_reach": {"slope_over_the_undoped_band's": 0.96, "at_each_pair_of_k_points": [1.3, 0.91, 0.91, 0.93], "with_only_the_seven_nearest_put_down_to_the_array": 0.92, "with_the_array's_own_slowing": 0.85, "weight_kept_percent": 79, "on_the_dopant_percent": 4.5, "mostly_in_its_shell": "d", "on_the_replaced_atom_when_undoped_percent": 3.7}, "scattering_potential_for_electrons_eV_ang3": 77.0, "dopant's_own_levels": [{"shell": "d", "lies": "in the conduction band", "mean_eV": 2.59, "range_eV": [2.25, 3.06], "filled_percent": 0, "on_the_dopant_percent": 35}], "energies_looked_at_eV": [-1.0, 4.6]}, "TASK, a meta-GGA made for band gaps": {"k_mesh": "6×6×6, shifted off Γ", "spin": "It was run without spin.", "outcome": "It gives no free carriers.", "gap_change_eV": 0.257, "conduction_edge": {"shift_eV": 0.134, "weight_kept_percent": 90, "on_the_dopant_percent": 0.5}, "valence_edge": {"shift_eV": -0.123, "weight_kept_percent": 95, "on_the_dopant_percent": 3.6}, "gap_between_the_cell's_filled_and_empty_bands_at_the_k_points_run_eV": 2.071, "conduction_band_at_the_level_that_one_electron_for_each_dopant_would_reach": {"slope_over_the_undoped_band's": 0.98, "at_each_pair_of_k_points": [1.28, 0.93, 0.93, 0.95], "with_only_the_seven_nearest_put_down_to_the_array": 0.95, "with_the_array's_own_slowing": 0.87, "weight_kept_percent": 83, "on_the_dopant_percent": 3.5, "mostly_in_its_shell": "d", "on_the_replaced_atom_when_undoped_percent": 3.3}, "scattering_potential_for_electrons_eV_ang3": 72.0, "dopant's_own_levels": [{"shell": "d", "lies": "in the conduction band", "mean_eV": 3.09, "range_eV": [2.7, 3.44], "filled_percent": 0, "on_the_dopant_percent": 35}, {"shell": "d", "lies": "in the conduction band", "mean_eV": 4.98, "range_eV": [4.56, 5.26], "filled_percent": 0, "on_the_dopant_percent": 32}], "energies_looked_at_eV": [-1.0, 5.3]}, "LAK, a meta-GGA made for gaps and bonding": {"k_mesh": "6×6×6, shifted off Γ", "spin": "It was run without spin.", "outcome": "It gives no free carriers.", "gap_change_eV": 0.242, "conduction_edge": {"shift_eV": 0.123, "weight_kept_percent": 92, "on_the_dopant_percent": 0.7}, "valence_edge": {"shift_eV": -0.119, "weight_kept_percent": 94, "on_the_dopant_percent": 3.8}, "gap_between_the_cell's_filled_and_empty_bands_at_the_k_points_run_eV": 1.84, "conduction_band_at_the_level_that_one_electron_for_each_dopant_would_reach": {"slope_over_the_undoped_band's": 0.96, "at_each_pair_of_k_points": [1.25, 0.92, 0.91, 0.91], "with_only_the_seven_nearest_put_down_to_the_array": 0.86, "with_the_array's_own_slowing": 0.78, "weight_kept_percent": 69, "on_the_dopant_percent": 7.9, "mostly_in_its_shell": "d", "on_the_replaced_atom_when_undoped_percent": 3.6}, "scattering_potential_for_electrons_eV_ang3": 74.0, "dopant's_own_levels": [{"shell": "d", "lies": "in the conduction band", "mean_eV": 2.9, "range_eV": [2.5, 3.4], "filled_percent": 0, "on_the_dopant_percent": 38}], "energies_looked_at_eV": [-0.9, 4.9]}}, "run_times": ["PBEsol relaxation of a doped cell in VASP, 6 runs (64 atoms): 185 to 484 s each on 8 vCPUs (AMD EPYC).", "r²SCAN relaxation of a doped cell in VASP (64 atoms): 609 s on 16 vCPUs (AMD EPYC).", "r²SCAN relaxation of a doped cell in VASP (64 atoms): 1,805 s on 32 vCPUs (AMD EPYC).", "r²SCAN relaxation of a doped cell in VASP (32 atoms): 437 s on 8 vCPUs (AMD EPYC).", "r²SCAN stress of the doped cell in VASP (32 atoms): 880 s on 16 vCPUs (AMD EPYC).", "r²SCAN stress of the undoped cell in VASP (32 atoms): 750 s on 16 vCPUs (AMD EPYC).", "r²SCAN bands of the doped cell in VASP (32 atoms): 932 s on 16 vCPUs (AMD EPYC).", "r²SCAN bands of the undoped cell in VASP (32 atoms): 580 s on 16 vCPUs (Intel Xeon).", "TASK bands of the doped cell in VASP (32 atoms): 588 s on 16 vCPUs (Intel Xeon).", "TASK bands of the undoped cell in VASP (32 atoms): 611 s on 16 vCPUs (AMD EPYC).", "LAK bands of the doped cell in VASP (32 atoms): 479 s on 16 vCPUs (Intel Xeon).", "LAK bands of the undoped cell in VASP (32 atoms): 669 s on 16 vCPUs (AMD EPYC).", "HSE06 bands of the doped cell in VASP (32 atoms): 1,169 s on 32 vCPUs (Intel Xeon).", "HSE06 bands of the undoped cell in VASP (32 atoms): 1,481 s on 32 vCPUs (AMD EPYC)."]}